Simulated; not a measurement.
{"formula": "BiAsO4", "space_group": "P2_1/c", "property": "point defect", "of": {"defect": "Si on As's site"}, "method": {"name": "r²SCAN supercell at one k-point, searched from several starting structures in PBEsol, corrected for its size, and set against HSE06's band edges", "program": "VASP 6.6.1, with our DFT code for the band edges and the permittivity, and pydefect 0.10.1 for the correction", "known_error": "Twenty-four acceptors' levels were 0.26 eV from measured ones on average, and mostly too deep, and localised holes were up to 0.8 eV too deep; formation energies were 0.5 eV off for Schottky and Frenkel pairs, nearly all in halides, and a like calculation of neutral oxygen vacancies was 0.8 eV off."}, "notes": ["Charges from +1 to −1 were calculated, in a supercell of 72 atoms whose images lie 9.9 Å apart. There, at one mean-value k-point, away from Γ, VASP relaxed ten defect structures with PBEsol, and then, with r²SCAN, the best at each charge that the defect held. A relaxation stops, often at its first step in the second functional, once it is predicted to gain under 4 meV more in the first or 8 meV in the second, and that gain is counted. One that runs out of steps may have up to 50 meV left. The size correction (after Kumagai and Oba) uses a static permittivity of 23 to 73 by axis.", "Only the nearest neighbours are listed, so longer bonds may be left out. In such a compound of Bi, HSE06's gap may be too wide as well as too narrow, and the levels' depths err with it. The edges' error also passes into the formation energies of charged states, and of those with a shallow or localised carrier.", "The remaining notes are on the crystal's structure and ground state.", "With spin–orbit coupling a gap in r²SCAN is usually too narrow, so it needn't be nearer the real one than the gap without."], "caution": "Some of these results are doubtful; see the notes after them.", "values": {"host_band_gap_eV": 4.82, "stable_charges": [0, -1], "further_charges_may_be_stable": true, "transition_levels": [{"charges": "0/-1", "above_valence_band_eV": 1.01, "below_conduction_band_eV": 3.81, "kind": "hole localised at the defect"}], "formation_energy_with_fermi_level_at_valence_band_top_eV": {"+1": 1.9, "0": 1.76, "-1": 2.77}, "formation_energy_with_fermi_level_in_mid_gap_eV": 0.36, "growth_for_these_energies": {"favours_the_defect": "most", "chemical_potentials_from_elements_at_0_K_eV": {"Si": -6.86, "As": -2.27}, "in_equilibrium_with": ["O₂ gas at 1000 K and 1 bar", "solid SiO₂ from the Materials Project", "solid Bi₄Si₃O₁₂ from the Materials Project"]}, "unpaired_electrons": {"0": 1, "-1": 0}, "capture_of_a_carrier": {"charge_before": 0, "captures": "electron", "zero_phonon_line_eV": 3.81, "relaxation_energy_eV": 1.41, "mean_phonon_energy_meV": 56, "huang_rhys_factor": null, "classical_barrier_to_nonradiative_capture_eV": 1.02, "emission_peak_if_radiative_eV": 2.4, "emission_width_at_300_K_eV": 0.74}}, "structure": {"cell": {"a": 6.744, "b": 7.206, "c": 8.301, "beta": 126.66}, "sites": [["Bi", "4e", 0.1971, 0.1323, 0.2824], ["As", "4e", 0.3137, 0.6636, 0.202], ["O", "4e", 0.1347, 0.6433, 0.6124], ["O", "4e", 0.1629, 0.5035, 0.2372], ["O", "4e", 0.3599, 0.6018, 0.0267], ["O", "4e", 0.3878, 0.2076, 0.1084]], "relaxed_in": "r²SCAN", "starting_structure": "a measured one from the Crystallography Open Database"}, "ground_state": {"method": "r²SCAN", "program": "our DFT code", "energy_above_hull_meV_per_atom": 0, "magnetic_order": "none"}, "notes_on_the_results": {"notes": ["Aligned by the mean electrostatic potential, HSE06's valence-band top lies 0.63 eV below r²SCAN's, and its conduction-band bottom 0.27 eV above r²SCAN's, whose gap is 3.92 eV with the supercell's settings. These values leave out spin–orbit coupling, which narrows the ground state's gap by 0.48 eV. Unless it is said below, a deep level stays put while those edges move, so its depth changes by that edge's shift.", "At the level (0/−1) the hole is localised on a single O (one with 2 Bi and 1 Si neighbours). Its energy is taken from the orbital that it empties, in the distorted cell with that orbital filled, since r²SCAN would spread it out, and moves with the valence-band top from r²SCAN to HSE06. It isn't known whether the defect can turn positive, since no starting structure put a second hole into the first one's distortion.", "At a charge of −1, it has 4 O at 1.63 to 1.66 Å, where As had 4 O at 1.67 to 1.72 Å. At a charge of 0 the defect has the localised hole. 78% of its orbital is on one O, with 8% on another O nearby. The first O's bond to Si, of 1.64 Å, lengthens by 0.04 Å, and its 2 bonds to Bi, of 2.37 Å, lengthen by between 0.24 and 0.36 Å.", "At a charge of +1 it or the atoms near it can rearrange, but the best such structure that was found misses being stable by 0.14 eV where it comes nearest: it has 4 O at 1.56 to 1.68 Å, where As had 4 O at 1.67 to 1.72 Å, and lies 0.4 Å off the site, and one O atom has moved 0.9 Å off its site, and two O have formed a bond of 1.58 Å.", "At a charge of 0 the defect can capture an electron from the conduction-band bottom, which frees 3.81 eV. The atoms then move, by 5.9 amu^½ Å in mass-weighted distance, and give 1.41 eV to phonons, so the emission peaks at 2.40 eV. Of that relaxation, 0.41 eV is the correction for the cell's size, mostly for the ions' polarisation beyond it. The motion and its forces are only those within the cell. By the forces that set off that motion, the phonons' mean energy is 56 meV, and so the Huang–Rhys factor is 25. That makes the band 0.66 eV wide at half its height in the cold, and 0.74 eV at 300 K. The two states' parabolas cross 1.0 eV up, which is the classical barrier to capture without light. Any error in HSE06's gap passes into these energies. Stiff modes rule the phonons' mean energy, and far softer ones the atoms' motion, so that Huang–Rhys factor can't be trusted. The electron is taken from its band's edge, though by this method it first traps itself in this crystal, by 0.97 eV, which would lower the zero-phonon line by as much. In our tests in GaN, this method's emission peaks were 0.15 to 0.9 eV too low.", "By this method a hole also traps itself in the perfect crystal, by 0.53 eV, so no more than the rest of its depth binds it to the defect.", "O₂ is taken as no richer than at 1000 K and 1 bar, and all else is at 0 K. With the Fermi level less than 2.05 eV below the conduction-band bottom its energy is below zero, so it would form until it had pushed the Fermi level back.", "Another form of this crystal is 1 meV per atom lower, so this one may be unstable to a distortion that this supercell can't hold.", "The remaining notes are on the crystal's structure and ground state.", "Without spin–orbit coupling, a wide gap in r²SCAN of an oxide of Bi is typically within about 10% of the measured edge of absorption."]}, "run_times": {"this_property": ["Our DFT code, r²SCAN single point (24 atoms, 36 k-points): 14 s on 4 vCPUs (AMD EPYC).", "Our DFT code, HSE06 single point with band energies (24 atoms, 20 k-points, bands at 5 k-points): 2.2 min on 16 vCPUs (AMD EPYC).", "Our DFT code, r²SCAN single point with band energies (24 atoms, 60 k-points, bands at 4 k-points): 23 s on 4 vCPUs (AMD EPYC).", "Our DFT code, r²SCAN DFPT Γ-point phonons, permittivity and Born charges with their ground state (24 atoms, 36 k-points, further k-points of its own for the field's response): 76 s on 16 vCPUs (AMD EPYC).", "pydefect, finite-size charge corrections, 16 runs: 2 to 4 s each on 4 vCPUs (AMD EPYC), summing to 45 s.", "Its runs, timed or not, include those on the perfect crystal, and any on an element, but not those behind its hull of competing phases."]}}